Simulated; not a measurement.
{"material": "amorphous Sb₃₈Ga₁₂Se₅₀", "family": "selector and phase-change alloys", "design": {"base": "Se", "second": "Sb", "second_percent": 38, "third": "Ga", "third_percent": 12, "fourth": null, "fourth_percent": 0}, "nominal_atomic_percent": {"Ga": 12.0, "Sb": 38.0, "Se": 50.0}, "method": "One cell of this glass, which learned potentials quenched from the melt and DFT then relaxed. One cell's values scatter about the glass's. The melts were cooled under a load, which was chosen to bring six trial glasses near their measured densities. So fast a quench leaves more disorder than a real glass has, and the composition may really crystallise or unmix. VASP then calculated the cells in r²SCAN+rVV10 at one k-point, without spin. A cell counts as relaxed if no force is over 0.15 eV/Å. A learned potential proposes how the ions follow a strain or a field, and directions in which it slides are pinned. That can leave one cell's modulus a fifth too high. The moduli are Voigt's averages, an upper bound. Neighbours are counted within 0.4 Å of the sum of their covalent radii but not across four-membered rings, and their means are over the atoms. The mean bond length averages each kind of bond's median. The formation energy is from the elements' crystals and molecules, whose runs had their own cutoff and k-meshes, with no correction. The electrons' responses are plain r²SCAN's. The spectrum is of independent electrons on a finer mesh, with the empty bands raised by HSE06's shift. Tauc's line is fitted where α is 100,000 to 400,000 per cm. The index is at 1550 nm, from that spectrum alone. The index leaves out the defects' absorption, below the Tauc gap or under 0.25 eV in r²SCAN. A nearly gapless cell's index can be a fifth from the others'.", "check_against_measurements": {"summary": "Against measurements on chalcogenide films and glasses, this method's mean error, and its root-mean-square error in a change, were: density 3% low and 4% (32 cases, and 1 with no value); Young's modulus 14% low and 20% (32 cases); index 7% high and 11% (18 cases); dielectric constant κ 4% high and 24% (8 cases, and 2 with no value); Tauc gap 22% low and 29% (27 cases). Over amorphous materials of all sorts, they were 1% high and 2% for 50 bond lengths, and 1% high and 13% for 53 coordination numbers. Between like materials the Tauc gap did no better than predicting no change. There were too few cases to judge dielectric constant κ. No formation energy or thermal conductivity was compared.", "properties": {"density": {"bar": "met", "least_change_taken_as_resolved": "10%"}, "Young's modulus": {"bar": "missed, with an error in a change of 20%, against a bar of 13% and 44% for predicting no change", "least_change_taken_as_resolved": "22%"}, "refractive index": {"bar": "missed, with an error in a change of 11%, against a bar of 3.5% and 22% for predicting no change", "least_change_taken_as_resolved": "13%"}, "mean bond length": {"bar": "missed, with an error in a change of 2.7% among films, against a bar of 2% and 22% for predicting no change", "least_change_taken_as_resolved": "4%"}, "mean coordination number": {"bar": "missed, with an error in a change of 13% (15% among films), against a bar of 10% and 69% for predicting no change", "least_change_taken_as_resolved": "17%"}}, "failed": {"Tauc gap, between like materials": "an error in a change of 29%, against a bar of 9% and 24% for predicting no change"}}, "atoms_in_the_cell": {"Ga": 12, "Sb": 38, "Se": 50}, "density_g_per_cm3": 5.274, "youngs_modulus_gpa": 27.318, "mean_coordination": 2.86, "mean_bond_length_angstrom": 2.629, "formation_energy_ev_per_atom": -0.244, "refractive_index": 3.775, "tauc_gap_ev": 0.773, "bulk_modulus_gpa": 22.555, "shear_modulus_gpa": 10.522, "hse06_gap_between_levels_at_gamma_ev": 0.648, "failures": ["It gave no response to a field. Its ε∞ was very uneven or far too large, as a level in the gap can make it, and is left out."], "structure_from_the_learned_potential": {"cubic_cell_side_angstrom": 14.231, "positions_angstrom": {"Ga": [[9.944, 1.596, 2.337], [11.653, 0.775, 5.409], [7.999, 1.014, 10.97], [0.471, 5.015, 5.231], [4.599, 2.047, 7.075], [2.303, 2.263, 3.789], [9.188, 12.317, 4.343], [1.24, 8.399, 5.4], [8.082, 11.276, 11.21], [13.072, 6.891, 8.172], [12.166, 10.002, 5.827], [11.164, 6.0, 5.781]], "Sb": [[5.786, 13.97, 4.478], [8.444, 2.581, 6.414], [6.896, 10.74, 7.82], [1.411, 11.208, 8.816], [12.03, 11.528, 2.232], [12.215, 5.785, 0.588], [13.386, 2.346, 11.423], [0.858, 2.599, 13.894], [11.739, 12.029, 12.411], [14.136, 13.067, 6.578], [4.446, 12.644, 11.651], [8.475, 7.031, 9.933], [13.071, 8.577, 0.944], [6.988, 5.468, 0.514], [6.191, 9.129, 2.261], [3.935, 11.35, 7.433], [10.05, 4.621, 9.544], [3.543, 4.832, 12.728], [13.421, 1.206, 1.552], [13.94, 10.005, 12.783], [7.564, 0.235, 0.096], [8.83, 7.387, 3.222], [4.846, 7.169, 11.691], [1.598, 9.114, 10.777], [6.645, 6.388, 7.8], [3.116, 12.928, 5.057], [3.718, 10.196, 3.272], [11.234, 0.526, 9.685], [3.175, 13.433, 9.24], [3.209, 2.459, 10.95], [12.684, 5.141, 12.05], [9.887, 12.293, 8.473], [5.018, 5.409, 4.282], [5.819, 10.948, 0.038], [0.789, 5.149, 1.028], [1.803, 11.264, 0.149], [2.506, 5.584, 8.666], [3.409, 1.178, 0.319]], "Se": [[6.334, 1.749, 12.535], [8.982, 5.201, 6.453], [8.875, 7.247, 0.59], [11.316, 2.338, 0.542], [8.1, 2.826, 9.226], [3.62, 8.602, 5.282], [4.37, 7.449, 8.993], [6.427, 9.801, 10.237], [3.383, 10.246, 12.346], [10.71, 2.68, 4.343], [9.89, 13.265, 2.213], [5.486, 13.264, 1.259], [0.092, 3.128, 3.834], [12.363, 11.434, 7.754], [11.255, 8.094, 7.085], [13.138, 13.573, 4.224], [6.961, 5.699, 11.599], [0.961, 2.686, 9.634], [10.04, 0.4, 12.056], [13.032, 1.131, 7.327], [7.511, 5.076, 3.136], [10.308, 10.535, 10.558], [12.366, 7.173, 10.438], [2.693, 4.808, 6.213], [1.355, 6.225, 12.875], [7.165, 8.539, 6.44], [11.195, 6.334, 3.444], [3.825, 3.78, 2.652], [2.333, 13.846, 12.735], [0.081, 10.424, 4.867], [5.964, 3.208, 5.426], [5.017, 7.142, 0.903], [6.898, 11.608, 4.561], [2.555, 1.244, 6.063], [9.615, 13.87, 6.1], [0.974, 7.889, 7.789], [7.328, 13.191, 9.891], [4.568, 3.566, 8.994], [2.246, 0.223, 2.444], [7.632, 2.01, 1.972], [10.842, 9.872, 0.504], [12.938, 4.756, 6.972], [13.398, 13.062, 0.355], [8.254, 11.236, 13.57], [13.232, 13.356, 10.643], [6.245, 0.301, 7.067], [10.339, 10.208, 4.288], [2.156, 9.036, 1.569], [0.289, 6.9, 3.88], [10.185, 4.33, 12.102]]}}, "structure_relaxed_by_dft": {"cubic_cell_side_angstrom": 14.364, "positions_angstrom": {"Ga": [[10.093, 1.544, 2.32], [11.681, 0.672, 5.496], [8.085, 0.938, 11.024], [0.413, 5.105, 5.321], [4.697, 2.102, 7.175], [2.338, 2.41, 3.886], [9.278, 12.391, 4.345], [1.183, 8.488, 5.576], [8.117, 11.263, 11.379], [13.121, 6.888, 8.258], [12.215, 10.0, 5.879], [11.236, 5.927, 5.812]], "Sb": [[6.043, 14.169, 4.55], [8.446, 2.398, 6.6], [7.272, 10.802, 7.825], [1.607, 11.323, 8.812], [12.218, 11.671, 2.32], [12.502, 6.023, 0.513], [13.375, 1.983, 11.399], [0.941, 2.774, 13.999], [11.916, 12.04, 12.817], [14.212, 13.018, 6.622], [4.582, 12.948, 11.935], [8.598, 6.998, 9.977], [13.161, 8.886, 1.059], [6.939, 5.666, 0.479], [6.127, 9.26, 2.373], [4.181, 11.725, 7.53], [10.131, 4.544, 9.675], [3.574, 5.152, 12.618], [13.707, 1.278, 1.572], [13.971, 9.841, 12.753], [7.708, 0.193, 14.357], [8.924, 7.338, 3.229], [4.877, 7.463, 11.451], [1.944, 9.237, 10.67], [6.827, 6.447, 7.708], [3.311, 13.25, 5.166], [3.525, 10.241, 3.236], [11.369, 0.642, 9.73], [3.218, 13.589, 9.476], [2.999, 2.643, 11.118], [12.756, 5.112, 12.105], [9.986, 12.223, 8.722], [5.075, 5.481, 4.52], [5.695, 11.213, 0.267], [0.925, 5.332, 1.015], [1.686, 11.146, 0.009], [2.599, 5.633, 8.766], [3.464, 1.508, 0.449]], "Se": [[6.244, 1.461, 12.516], [9.109, 5.057, 6.578], [8.995, 7.255, 0.604], [11.572, 2.322, 0.591], [8.075, 2.815, 9.351], [3.55, 8.676, 5.284], [4.482, 7.508, 8.774], [6.638, 9.76, 10.165], [3.47, 10.449, 12.406], [10.688, 2.55, 4.427], [9.947, 13.391, 2.217], [5.68, 13.556, 1.422], [0.107, 3.243, 3.86], [12.444, 11.374, 7.853], [11.311, 8.056, 7.071], [13.268, 13.737, 4.245], [6.907, 5.788, 11.54], [0.832, 2.768, 9.686], [10.114, 0.558, 12.156], [13.128, 1.017, 7.378], [7.411, 5.137, 3.101], [10.399, 10.581, 10.855], [12.318, 7.145, 10.5], [2.65, 4.858, 6.293], [1.366, 6.443, 12.989], [7.365, 8.584, 6.369], [11.142, 6.025, 3.45], [3.828, 4.0, 2.796], [2.516, 14.12, 13.078], [0.032, 10.524, 4.973], [6.053, 3.178, 5.457], [5.036, 7.413, 0.804], [6.962, 11.727, 4.575], [2.636, 1.296, 6.145], [9.715, 13.779, 6.231], [0.903, 7.912, 7.953], [7.41, 13.182, 10.033], [4.555, 3.574, 9.122], [2.387, 0.4, 2.528], [7.873, 2.173, 1.651], [10.903, 10.155, 0.455], [13.032, 4.746, 7.054], [13.642, 13.169, 0.466], [8.096, 11.189, 13.75], [13.372, 13.654, 10.782], [6.327, 0.318, 7.233], [10.469, 10.271, 4.231], [2.102, 8.962, 1.471], [0.041, 7.062, 4.101], [10.226, 4.443, 12.278]]}}, "run_times": ["melt and quench on a learned NEP in LAMMPS, and an anneal on PET-MAD-S 1.6, 6 runs (100 atoms): 1,012 to 1,142 s each on 4 vCPUs (AMD EPYC).", "r²SCAN+rVV10 relaxation in VASP, 6 runs (100 atoms): 465 to 1,925 s each on 16 vCPUs (AMD EPYC).", "r²SCAN response to a field in VASP, 4 runs (100 atoms): 1,763 to 2,924 s each on 16 vCPUs (AMD EPYC).", "r²SCAN+rVV10 force constants in VASP, 4 runs (100 atoms): 537 to 984 s each on 16 vCPUs (AMD EPYC).", "r²SCAN+rVV10 elastic constants in VASP, 6 runs (100 atoms): 684 to 1,960 s each on 16 vCPUs (AMD EPYC, Intel Xeon).", "HSE06 levels in VASP, 4 runs (100 atoms): 139 to 207 s each on 16 vCPUs (AMD EPYC, Intel Xeon).", "r²SCAN optical spectrum in VASP, 4 runs (100 atoms): 446 to 1,147 s each on 16 vCPUs (AMD EPYC, Intel Xeon)."]}